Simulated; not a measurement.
{"property": "capture of carriers at a defect's level", "host": "quartz-type GeO₂", "formula": "GeO2", "space_group": "P3_121", "defect": "Y on a site of Ge", "symbol": "Y_Ge", "level": "(+2/+1)", "series": ["Capture at the levels of Y_Ge in quartz-type GeO₂", "Capture at the (+2/+1) level of Y_Ge in quartz-type GeO₂, alone and with a neighbouring defect", "Capture at the (+2/+1) level of defects on a site of Ge in quartz-type GeO₂", "Capture at the (+2/+1) level of Y on a cation's site, in several hosts"], "method": "Every value is calculated by DFT, and not measured, in our plane-wave PAW DFT code. Each is under its method's name: the screened hybrid HSE06; DD-r²SCAN, which is r²SCAN with a share of 1/ε∞ = 0.339 of unscreened exact exchange; the middle-range hybrid HISS; or plain r²SCAN, whose gap is too narrow. The cell has 126 sites, on r²SCAN's lattice, with one mean-value k-point and smooth cutoffs centred on 510 eV (HSE06 and HISS) and 540 eV (DD-r²SCAN and r²SCAN). Each charge's start came from a search of many sites, shapes and spins in r²SCAN and HSE06, on an earlier build. HSE06 relaxed those starts. To find two states that a downhill path joins, one charge's structure is then given the other charge and relaxed. Each method relaxed both states at those spins, and followed each along the line through the minima, with closed shells kept unpolarised. Lower electronic states were searched for at both minima's structures, and not at the other points. The points take a looser SCF tolerance than the default, which moved a test's energy by under 0.2 meV. Where the carrier leaves its orbital on the defect, the difference of the two curves is extended as a straight line. Levels have Kumagai and Oba's correction (Phys. Rev. B 89, 195205), and count from that method's own band edges. The ions beyond the cell are added, as a second vibration that a point charge displaces, to the relaxation energies, Huang–Rhys factors, light, barriers and cross-sections. Cross-sections follow Alkauskas, Yan and Van de Walle (Phys. Rev. B 90, 075202), on each method's anharmonic curves. All take HSE06's electron–phonon coupling with the bands within 26 meV of the edge, uncorrected for the cell's charge, and a point charge's Sommerfeld factor at HSE06's harmonic mean mass. That analysis is by our own code. There is no spin–orbit coupling, dispersion term, vibrational entropy or narrowing of the gap by vibrations.", "lab_check": {"result": "This kind missed most of the marks that were set before it was compared with measurements. Only its levels passed. The figures are HSE06's, mostly for Si, Ge and GaN, and no gate oxide or silicon nitride was checked.", "levels": "Passed in HSE06 and DD-r²SCAN, and missed in the other two. 55 of 57 were found, and missed by 0.13 eV on average (10% of the gap), and by up to 0.67. DD-r²SCAN's missed by 0.13, HISS's by 0.18 and r²SCAN's by 0.28. Differences within a host missed by 0.14 eV, which is 90% of their mean size, though those over 0.2 eV had the right sign in 93% of pairs. The only three in oxides (Ga₂O₃ and ZnO) were all about 0.4 eV too shallow (34 to 71% of their depth). HSE06's gaps of GaN and AlN are 8% too narrow, and the other hybrids' 5 to 16% too wide. Oxides' gaps may be further off.", "relaxation_energies": "Missed. 20 were too large by 0.17 eV on average (53% of the measured mean), as an offset and not a factor, and the other hybrids' were larger still. In GaN about 0.07 eV of that comes from how the measured ones are defined. Changes within a host were good to 28%, and those over 0.1 eV had the right sign in 96% of pairs. Ten phonon energies were 37% too low, largely as they leave out the ions beyond the cell.", "light": "Missed. All 16 energies were too low, by 0.45 eV on average (17%; DD-r²SCAN's missed by 12% and HISS's by 11%) and by up to 1.3 in ZnO, though changes over 0.2 eV within a host all had the right sign. Ten widths in GaN were within 11% on average, but their order was unreliable.", "cross_sections": "Missed badly. 30 of 44 got a value. The 16 that release under three times their relaxation energy were off by a median factor of 10, and by up to 10⁵. The other 14 were off by a median factor of about 6,000, and by up to 10¹⁰ or more, nearly all too low, as were all 7 at attractive centres.", "barriers": "Missed. The cross-sections' own had a value for only 11, which missed by 0.02 eV on average, or as much as their size. Of the 16 classical barriers on the curves, 8 were under 0.1 eV, and the rest were 0.12 to 2.3 eV. So a high barrier or a small cross-section here doesn't show that the real capture is slow."}, "known_error": "A random sample, of 69 levels of 25 defects, was repeated in HSE06 in a cell about twice as large, at one k-point. In gaps over 2 eV the levels moved by 0.3% of the gap on average, the relaxation energies by 1.5% of their mean and the barriers by 5% of theirs. In narrower gaps those were 1.3%, 7% and 27%, the last mostly in a few cases. Cross-sections typically moved under twofold, but at worst by over 10⁵ (in Ge). By the later, fuller set of those repeats, about one in nine distances between the minima, and one in seven Huang–Rhys factors, moved by 10% or more. Searching 26 crossings in all coordinates changed their barriers by about 20% of their mean, and lowered 5 by over 0.1 eV. In a small cell, VASP's HSE06 repeated 172 sums of the two relaxation energies to 0.3% of their mean in the wider gaps, and to 0.5% in the narrower. In one more it ended in another electronic state, and was 55% higher. A barrier that rests on an extended curve is rough. Searching 61 defects again, with three times the random moves, found a lower state at 7 of their 183 stable charges (4%).", "definitions": "Q is the mass-weighted distance along the straight line from the higher charge's minimum (x = 0) to the lower's (x = 1). A charge's relaxation energy is its energy at the other's structure above its own minimum. Its phonon energy is from the cell's curvature along Q about that minimum, and its Huang–Rhys factor counts the phonons in its relaxation. A barrier on the curves is the least classical energy at which the two states meet, with the carrier at its band's edge. Tunnelling or a crossing off the line can make a real activation energy far lower, and a repulsive centre's field adds to it. Marcus's is (released − λ)²/4λ, for the mean relaxation energy λ, where the two are within twofold. A capture is inverted if it releases more than the final charge's relaxation energy. Light's energies are vertical ones, between the level and that band's edge. They're given where they lie in the gap and both charges keep the carrier on the defect, and don't show that it glows. A width is at half height, for a Gaussian. It takes one vibration along the line for all those in the cell, and so is narrower than they would give wherever soft and stiff ones both take part. A cross-section is for direct capture by many phonons alone, into one final structure, and is the coefficient over √(3kT/m), with the density-of-states mass. It leaves out capture through excited or hydrogen-like states, other vibrations, Auger capture and light, so a real one can be far larger. The carrier is taken to be in its band, though many oxides trap holes by themselves. A host's atom between the sites, with an empty site beside it, has sometimes just swung aside by about 1 Å, with its bonds whole. A small v is a vacancy.", "notes_with_values_in_HSE06_unless_they_name_another_method": ["Some of these results are doubtful; see the notes after them."], "band_gap_eV": {"HSE06": 5.58, "DD-r²SCAN": 7.82, "HISS": 6.91, "r²SCAN": 4.22}, "level_above_valence_band_eV": {"HSE06": 0.55, "DD-r²SCAN": 1.84, "HISS": 1.22, "r²SCAN": -0.27}, "distance_between_the_minima_u½Å": {"HSE06": 3.2, "DD-r²SCAN": 3.25, "HISS": 3.26, "r²SCAN": 8.69}, "longest_move_of_an_atom_Å": {"HSE06": 0.26, "DD-r²SCAN": 0.27, "HISS": 0.27, "r²SCAN": 0.48}, "part_of_each_relaxation_energy_from_ions_beyond_the_cell_eV": 0.29, "states": [{"charge": 2, "net_spin_μB": 1, "structure_in_HSE06": "One Y lies between the sites, with 7 O at 1.97 to 2.83 Å. A 4-fold site of Ge is empty, 1.74 Å from the Y."}, {"charge": 1, "net_spin_μB": 2, "structure_in_HSE06": "One Y lies between the sites, with 7 O at 2.01 to 2.86 Å. A 4-fold site of Ge is empty, 1.73 Å from the Y."}], "electron_capture": {"reaction": "Y_Ge(+2) + e⁻ → Y_Ge(+1)", "centre": "attractive", "energy_released_eV": {"HSE06": 5.03, "DD-r²SCAN": 5.98, "HISS": 5.7, "r²SCAN": 4.48}}, "hole_capture": {"reaction": "Y_Ge(+1) + h⁺ → Y_Ge(+2)", "centre": "repulsive", "energy_released_eV": {"HSE06": 0.55, "DD-r²SCAN": 1.84, "HISS": 1.22, "r²SCAN": -0.27}}, "agreement_between_methods": {"the_level_lies": {"in the gap's lower half": "HSE06, DD-r²SCAN and HISS", "outside the gap": "r²SCAN"}}, "atoms_in_HSE06": {"bonds_and_near_distances_that_change_most_Å_from_+2_to_+1": ["O4–Y1 2.277 → 2.068", "Ge1–O4 1.834 → 1.708", "O6–Y1 2.771 → 2.862", "O7–Y1 2.833 → 2.782", "Ge1–O7 1.768 → 1.811", "O5–Y1 2.382 → 2.418"], "columns": "atom | place at x = 0, in Å from the defect's middle | move to x = 1, in Å | moments at x = 0 and 1, in μB | Bader charges likewise", "nearest_atoms": ["Y1 | -0.78 0.06 0.37 | 0.02 -0.03 0.03 | 0.01 0.01 | 2.32 2.29", "O1 | 1.73 -0.53 -1.61 | 0.05 0.01 0.01 | 0.93 0.91 | -0.63 -0.65", "O2 | 1.48 0.44 1.08 | 0.04 -0.01 0.08 | -0.86 0.87 | -0.71 -0.71", "O3 | -0.35 1.45 -0.95 | -0.03 0.04 0.03 | -0.03 0.02 | -1.30 -1.32", "O4 | -0.06 -2.08 0.05 | -0.02 0.20 -0.03 | 0.83 0.03 | -0.75 -1.29", "O5 | -3.05 0.52 0.94 | -0.02 0.00 0.01 | 0.00 0.00 | -1.34 -1.34", "O6 | -2.83 -0.57 -1.38 | -0.06 -0.01 -0.03 | 0.00 0.00 | -1.32 -1.32", "O7 | -1.05 -1.77 2.52 | 0.05 0.05 0.03 | 0.01 0.00 | -1.31 -1.33", "Ge1 | -0.07 -2.95 1.66 | 0.02 0.16 -0.20 | 0.02 0.00 | 2.55 2.55", "O8 | -2.59 -3.13 -0.75 | -0.18 -0.10 -0.11 | 0.04 0.00 | -1.28 -1.29"]}, "host_crystal": {"primitive_cell_Å": ["4.9873 0.0000 0.0000", "-2.4936 4.3191 0.0000", "0.0000 0.0000 5.6746"], "supercell_matrix": [[0, 1, -2], [2, -1, 0], [-3, -2, 0]], "nearest_image_Å": 12.4, "means_over_directions_in_r²SCAN": {"optical_permittivity": 2.95, "static_permittivity": 5.92, "mean_longitudinal_optical_phonon_meV": 88}, "masses_of_one_band_and_valley_in_HSE06": {"electron": {"density_of_states": 0.41, "harmonic_mean": 0.41}, "hole": {"density_of_states": 10.0, "harmonic_mean": 4.3}}}, "notes_on_the_results": {"notes_with_values_in_HSE06_unless_they_name_another_method": ["In Y_Ge(+2), Y has left its site.", "The search for starts, in HSE06 or r²SCAN, met a state well under its own lowest Y_Ge(+2), at this charge or another, in which the host had rearranged further or another defect had formed. That state wasn't taken as a start.", "In the search for starts Y_Ge(+2) had another spin within 0.1 eV, so its spin is undecided.", "In r²SCAN the search's lowest Y_Ge(+2) had a net spin of 3 μB, but that method's values here are at HSE06's spin.", "Y_Ge(+2) has opposed moments, and may be a broken-symmetry stand-in for its true spin state.", "In Y_Ge(+1), Y has left its site.", "The search for starts, in HSE06 or r²SCAN, met a state well under its own lowest Y_Ge(+1), at this charge or another, in which the host had rearranged further or another defect had formed. That state wasn't taken as a start.", "In the search for starts Y_Ge(+1) had another spin within 0.1 eV, so its spin is undecided.", "In HSE06, DD-r²SCAN, HISS and r²SCAN the carrier couldn't be followed, since in HSE06 another atom's moment also reverses between the two states, so there are no curves.", "In r²SCAN an atom ended over 0.25 Å from its start, so the values are for another structure than HSE06's.", "In r²SCAN the level lies outside the gap, so one of the two charges would give up its carrier to a band."]}, "run_times": ["HSE06 relaxation and search for lower electronic states in our DFT code, 3 runs (126 atoms): 35 to 40 s each on one H100.", "HSE06 in our DFT code: both charges' relaxations, the points of both curves, and the searches for lower electronic states (126 atoms): 341 s on one H100.", "HSE06 relaxation of the perfect supercell, and band edges in the primitive cell, in our DFT code (126 atoms): 12 s on one H100.", "HSE06 electron–phonon couplings with the band edges in our DFT code (126 atoms): 103 s on one H100.", "DD-r²SCAN in our DFT code: both charges' relaxations, the points of both curves, and the searches for lower electronic states (126 atoms): 490 s on one H100.", "DD-r²SCAN relaxation of the perfect supercell, and band edges in the primitive cell, in our DFT code (126 atoms): 15 s on one H100.", "HISS in our DFT code: both charges' relaxations, the points of both curves, and the searches for lower electronic states (126 atoms): 407 s on one H100.", "HISS relaxation of the perfect supercell, and band edges in the primitive cell, in our DFT code (126 atoms): 29 s on one H100.", "r²SCAN in our DFT code: both charges' relaxations, the points of both curves, and the searches for lower electronic states (126 atoms): 1,255 s on 32 vCPUs (AMD EPYC 9755).", "r²SCAN relaxation of the perfect supercell, and band edges in the primitive cell, in our DFT code (126 atoms): 13 s on 32 vCPUs (AMD EPYC)."]}